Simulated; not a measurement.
{"series": "Core levels of the products of the adsorption of Zr(NMe2)4 on hydroxylated amorphous oxides", "what_changes": "the oxide", "about": "These values are gathered from the members' own records, and the series may have further members that aren't given here. A pair of members is compared in the methods that have both. The methods disagree on it if two put it in opposite orders, each by more than any stated margin, and it's otherwise too close to tell if one is within that margin. Signs are counted likewise. A percentage is null where the mean size is within the margin. Agreement between methods doesn't show that they're right.", "quantities": [{"quantity": "Zr 3d5/2 binding energy from the clean face's vacuum level, in eV", "methods_and_checks": ["Plane-wave PAW DFT in VASP 6.6.1, as the difference of total energies with and without a core hole, corrected on a surface for the hole's periodic images. Each functional takes the same structure, which r²SCAN+rVV10 in our DFT code relaxed, mostly from a learned potential's proposal. Each element's binding energies are tied to one measured line, so the functionals' agreement on their size shows little, and it's their changes between members that test them. The runs have a frozen core, and on our test molecules r²SCAN's 2p shifts of Al, Si, P and S were on average 6 to 7% larger than all-electron PySCF's, by up to 0.6 eV, and some metals' were off by as large a share or more. A small shift whose initial- and final-state parts nearly cancel can be off by a larger one. A member with unlike atoms of an element gives the sort that its note names. Unless the quantity names an element, that atom can be of another element from one member to the next, as the one that binds comes first. Outside metals each face has its own zero, its vacuum level, so a change of binding energy between faces includes that of their potentials, and spectra wouldn't show it as it stands. Members can differ in their site and coverage, and their own records have the known errors."], "members": [{"member": "amorphous Al₂O₃ with 7.2 OH per nm²", "note": "3d5/2 of Zr in C8H25N4Zr, bonded to 4 N, and to 2 O of the surface; its sort is unchecked against measurements", "r²SCAN": 185.37, "HSE06": 185.39, "PBEsol": 185.03}, {"member": "amorphous SiO₂ with 4.1 OH per nm²", "note": "3d5/2 of Zr in C8H26N4Zr, bonded to 4 N, and to 2 O of the surface; its sort is unchecked against measurements", "r²SCAN": 186.56, "HSE06": 186.57, "PBEsol": 186.21}, {"member": "amorphous InGaZnO₄ with 6.9 OH per nm²", "note": "3d5/2 of Zr in C8H25N4Zr, bonded to 4 N, and to 2 O of the surface; its sort is unchecked against measurements", "r²SCAN": 185.57, "HSE06": 185.63, "PBEsol": 185.22}, {"member": "amorphous HfO₂ with 6.7 OH per nm²", "note": "3d5/2 of Zr in C8H25N4Zr, bonded to 4 N, and to 2 O of the surface; its sort is unchecked against measurements", "r²SCAN": 185.84, "HSE06": 185.91, "PBEsol": 185.44}], "agreement": {"margin": 0.1, "all methods": {"on_each_member's_sign": {"agree": 4, "disagree": 0}, "on_each_pair's_order": {"agree": 6, "disagree": 0}}, "HSE06 against r²SCAN": {"on_each_member's_sign": {"agree": 4, "disagree": 0}, "on_each_pair's_order": {"agree": 6, "disagree": 0}, "mean_difference": 0.04, "mean_absolute_difference_as_percent_of_the_mean_size": 0.0, "mean_absolute_difference_in_changes_between_members_as_percent_of_their_mean_size": 5.7}, "PBEsol against r²SCAN": {"on_each_member's_sign": {"agree": 4, "disagree": 0}, "on_each_pair's_order": {"agree": 6, "disagree": 0}, "mean_difference": -0.36, "mean_absolute_difference_as_percent_of_the_mean_size": 0.2, "mean_absolute_difference_in_changes_between_members_as_percent_of_their_mean_size": 4.7}}}, {"quantity": "shift from free Zr(NMe2)4's Zr bonded to 4 N, in eV", "methods_and_checks": ["Plane-wave PAW DFT in VASP 6.6.1, as the difference of total energies with and without a core hole, corrected on a surface for the hole's periodic images. Each functional takes the same structure, which r²SCAN+rVV10 in our DFT code relaxed, mostly from a learned potential's proposal. Each element's binding energies are tied to one measured line, so the functionals' agreement on their size shows little, and it's their changes between members that test them. The runs have a frozen core, and on our test molecules r²SCAN's 2p shifts of Al, Si, P and S were on average 6 to 7% larger than all-electron PySCF's, by up to 0.6 eV, and some metals' were off by as large a share or more. A small shift whose initial- and final-state parts nearly cancel can be off by a larger one. A member with unlike atoms of an element gives the sort that its note names. Unless the quantity names an element, that atom can be of another element from one member to the next, as the one that binds comes first. Outside metals each face has its own zero, its vacuum level, so a change of binding energy between faces includes that of their potentials, and spectra wouldn't show it as it stands. Members can differ in their site and coverage, and their own records have the known errors."], "members": [{"member": "amorphous Al₂O₃ with 7.2 OH per nm²", "note": "3d5/2 of Zr in C8H25N4Zr, bonded to 4 N, and to 2 O of the surface; counted from free Zr(NMe2)4's Zr bonded to 4 N; its sort is unchecked against measurements", "r²SCAN": 0.15, "HSE06": 0.17, "PBEsol": 0.1}, {"member": "amorphous SiO₂ with 4.1 OH per nm²", "note": "3d5/2 of Zr in C8H26N4Zr, bonded to 4 N, and to 2 O of the surface; counted from free Zr(NMe2)4's Zr bonded to 4 N; its sort is unchecked against measurements", "r²SCAN": 1.34, "HSE06": 1.35, "PBEsol": 1.28}, {"member": "amorphous InGaZnO₄ with 6.9 OH per nm²", "note": "3d5/2 of Zr in C8H25N4Zr, bonded to 4 N, and to 2 O of the surface; counted from free Zr(NMe2)4's Zr bonded to 4 N; its sort is unchecked against measurements", "r²SCAN": 0.36, "HSE06": 0.41, "PBEsol": 0.29}, {"member": "amorphous HfO₂ with 6.7 OH per nm²", "note": "3d5/2 of Zr in C8H25N4Zr, bonded to 4 N, and to 2 O of the surface; counted from free Zr(NMe2)4's Zr bonded to 4 N; its sort is unchecked against measurements", "r²SCAN": 0.62, "HSE06": 0.69, "PBEsol": 0.51}], "agreement": {"margin": 0.1, "all methods": {"on_each_member's_sign": {"agree": 3, "disagree": 0, "too_close_to_tell": 1}, "on_each_pair's_order": {"agree": 6, "disagree": 0}}, "HSE06 against r²SCAN": {"on_each_member's_sign": {"agree": 4, "disagree": 0}, "on_each_pair's_order": {"agree": 6, "disagree": 0}, "mean_difference": 0.0375, "mean_absolute_difference_as_percent_of_the_mean_size": 6.1, "mean_absolute_difference_in_changes_between_members_as_percent_of_their_mean_size": 5.5}, "PBEsol against r²SCAN": {"on_each_member's_sign": {"agree": 3, "disagree": 0, "too_close_to_tell": 1}, "on_each_pair's_order": {"agree": 6, "disagree": 0}, "mean_difference": -0.0725, "mean_absolute_difference_as_percent_of_the_mean_size": 11.7, "mean_absolute_difference_in_changes_between_members_as_percent_of_their_mean_size": 5.0}}}, {"quantity": "N 1s binding energy from the clean face's vacuum level, in eV", "methods_and_checks": ["Plane-wave PAW DFT in VASP 6.6.1, as the difference of total energies with and without a core hole, corrected on a surface for the hole's periodic images. Each functional takes the same structure, which r²SCAN+rVV10 in our DFT code relaxed, mostly from a learned potential's proposal. Each element's binding energies are tied to one measured line, so the functionals' agreement on their size shows little, and it's their changes between members that test them. The runs have a frozen core, and on our test molecules r²SCAN's 2p shifts of Al, Si, P and S were on average 6 to 7% larger than all-electron PySCF's, by up to 0.6 eV, and some metals' were off by as large a share or more. A small shift whose initial- and final-state parts nearly cancel can be off by a larger one. A member with unlike atoms of an element gives the sort that its note names. Unless the quantity names an element, that atom can be of another element from one member to the next, as the one that binds comes first. Outside metals each face has its own zero, its vacuum level, so a change of binding energy between faces includes that of their potentials, and spectra wouldn't show it as it stands. Members can differ in their site and coverage, and their own records have the known errors."], "members": [{"member": "amorphous Al₂O₃ with 7.2 OH per nm²", "note": "1s of N in C8H25N4Zr, bonded to H, 2 C and Zr; its sort is unchecked against measurements", "r²SCAN": 404.43, "HSE06": 404.49, "PBEsol": 404.44}, {"member": "amorphous SiO₂ with 4.1 OH per nm²", "note": "1s of N in C8H26N4Zr, bonded to H, 2 C and Zr; its sort is unchecked against measurements", "r²SCAN": 405.37, "HSE06": 405.47, "PBEsol": 405.38}, {"member": "amorphous InGaZnO₄ with 6.9 OH per nm²", "note": "1s of N in C8H25N4Zr, bonded to 2 C and Zr, and to Ga of the surface; its sort is unchecked against measurements", "r²SCAN": 403.3, "HSE06": 403.43, "PBEsol": 403.4}, {"member": "amorphous HfO₂ with 6.7 OH per nm²", "note": "1s of N in C8H25N4Zr, bonded to 2 C and Zr, and to Hf of the surface; its sort is unchecked against measurements", "r²SCAN": 402.43, "HSE06": 402.55, "PBEsol": 402.55}], "agreement": {"margin": 0.1, "all methods": {"on_each_member's_sign": {"agree": 4, "disagree": 0}, "on_each_pair's_order": {"agree": 6, "disagree": 0}}, "HSE06 against r²SCAN": {"on_each_member's_sign": {"agree": 4, "disagree": 0}, "on_each_pair's_order": {"agree": 6, "disagree": 0}, "mean_difference": 0.103, "mean_absolute_difference_as_percent_of_the_mean_size": 0.0, "mean_absolute_difference_in_changes_between_members_as_percent_of_their_mean_size": 2.3}, "PBEsol against r²SCAN": {"on_each_member's_sign": {"agree": 4, "disagree": 0}, "on_each_pair's_order": {"agree": 6, "disagree": 0}, "mean_difference": 0.06, "mean_absolute_difference_as_percent_of_the_mean_size": 0.0, "mean_absolute_difference_in_changes_between_members_as_percent_of_their_mean_size": 4.2}}}, {"quantity": "shift from free Zr(NMe2)4's N bonded to 2 C and Zr, in eV", "methods_and_checks": ["Plane-wave PAW DFT in VASP 6.6.1, as the difference of total energies with and without a core hole, corrected on a surface for the hole's periodic images. Each functional takes the same structure, which r²SCAN+rVV10 in our DFT code relaxed, mostly from a learned potential's proposal. Each element's binding energies are tied to one measured line, so the functionals' agreement on their size shows little, and it's their changes between members that test them. The runs have a frozen core, and on our test molecules r²SCAN's 2p shifts of Al, Si, P and S were on average 6 to 7% larger than all-electron PySCF's, by up to 0.6 eV, and some metals' were off by as large a share or more. A small shift whose initial- and final-state parts nearly cancel can be off by a larger one. A member with unlike atoms of an element gives the sort that its note names. Unless the quantity names an element, that atom can be of another element from one member to the next, as the one that binds comes first. Outside metals each face has its own zero, its vacuum level, so a change of binding energy between faces includes that of their potentials, and spectra wouldn't show it as it stands. Members can differ in their site and coverage, and their own records have the known errors."], "members": [{"member": "amorphous Al₂O₃ with 7.2 OH per nm²", "note": "1s of N in C8H25N4Zr, bonded to H, 2 C and Zr; counted from free Zr(NMe2)4's N bonded to 2 C and Zr; its sort is unchecked against measurements", "r²SCAN": 1.58, "HSE06": 1.61, "PBEsol": 1.42}, {"member": "amorphous SiO₂ with 4.1 OH per nm²", "note": "1s of N in C8H26N4Zr, bonded to H, 2 C and Zr; counted from free Zr(NMe2)4's N bonded to 2 C and Zr; its sort is unchecked against measurements", "r²SCAN": 2.52, "HSE06": 2.59, "PBEsol": 2.37}, {"member": "amorphous InGaZnO₄ with 6.9 OH per nm²", "note": "1s of N in C8H25N4Zr, bonded to 2 C and Zr, and to Ga of the surface; counted from free Zr(NMe2)4's N bonded to 2 C and Zr; its sort is unchecked against measurements", "r²SCAN": 0.45, "HSE06": 0.55, "PBEsol": 0.39}, {"member": "amorphous HfO₂ with 6.7 OH per nm²", "note": "1s of N in C8H25N4Zr, bonded to 2 C and Zr, and to Hf of the surface; counted from free Zr(NMe2)4's N bonded to 2 C and Zr; its sort is unchecked against measurements", "r²SCAN": -0.41, "HSE06": -0.33, "PBEsol": -0.46}], "agreement": {"margin": 0.1, "all methods": {"on_each_member's_sign": {"agree": 4, "disagree": 0}, "on_each_pair's_order": {"agree": 6, "disagree": 0}}, "HSE06 against r²SCAN": {"on_each_member's_sign": {"agree": 4, "disagree": 0}, "on_each_pair's_order": {"agree": 6, "disagree": 0}, "mean_difference": 0.07, "mean_absolute_difference_as_percent_of_the_mean_size": 5.6, "mean_absolute_difference_in_changes_between_members_as_percent_of_their_mean_size": 2.2}, "PBEsol against r²SCAN": {"on_each_member's_sign": {"agree": 4, "disagree": 0}, "on_each_pair's_order": {"agree": 6, "disagree": 0}, "mean_difference": -0.105, "mean_absolute_difference_as_percent_of_the_mean_size": 8.5, "mean_absolute_difference_in_changes_between_members_as_percent_of_their_mean_size": 4.2}}}, {"quantity": "C 1s binding energy from the clean face's vacuum level, in eV", "methods_and_checks": ["Plane-wave PAW DFT in VASP 6.6.1, as the difference of total energies with and without a core hole, corrected on a surface for the hole's periodic images. Each functional takes the same structure, which r²SCAN+rVV10 in our DFT code relaxed, mostly from a learned potential's proposal. Each element's binding energies are tied to one measured line, so the functionals' agreement on their size shows little, and it's their changes between members that test them. The runs have a frozen core, and on our test molecules r²SCAN's 2p shifts of Al, Si, P and S were on average 6 to 7% larger than all-electron PySCF's, by up to 0.6 eV, and some metals' were off by as large a share or more. A small shift whose initial- and final-state parts nearly cancel can be off by a larger one. A member with unlike atoms of an element gives the sort that its note names. Unless the quantity names an element, that atom can be of another element from one member to the next, as the one that binds comes first. Outside metals each face has its own zero, its vacuum level, so a change of binding energy between faces includes that of their potentials, and spectra wouldn't show it as it stands. Members can differ in their site and coverage, and their own records have the known errors."], "members": [{"member": "amorphous Al₂O₃ with 7.2 OH per nm²", "note": "1s of C in C8H25N4Zr, bonded to 3 H and N; its sort is unchecked against measurements", "r²SCAN": 290.34, "HSE06": 290.35, "PBEsol": 290.31}, {"member": "amorphous SiO₂ with 4.1 OH per nm²", "note": "1s of C in C8H26N4Zr, bonded to 3 H and N; its sort is unchecked against measurements", "r²SCAN": 291.38, "HSE06": 291.4, "PBEsol": 291.34}, {"member": "amorphous InGaZnO₄ with 6.9 OH per nm²", "note": "1s of C in C8H25N4Zr, bonded to 3 H and N; its sort is unchecked against measurements", "r²SCAN": 290.37, "HSE06": 290.44, "PBEsol": 290.26}, {"member": "amorphous HfO₂ with 6.7 OH per nm²", "note": "1s of C in C8H25N4Zr, bonded to 3 H and N; its sort is unchecked against measurements", "r²SCAN": 290.4, "HSE06": 290.46, "PBEsol": 290.34}], "agreement": {"margin": 0.1, "all methods": {"on_each_member's_sign": {"agree": 4, "disagree": 0}, "on_each_pair's_order": {"agree": 3, "disagree": 0, "too_close_to_tell": 3}}, "HSE06 against r²SCAN": {"on_each_member's_sign": {"agree": 4, "disagree": 0}, "on_each_pair's_order": {"agree": 3, "disagree": 0, "too_close_to_tell": 3}, "mean_difference": 0.04, "mean_absolute_difference_as_percent_of_the_mean_size": 0.0, "mean_absolute_difference_in_changes_between_members_as_percent_of_their_mean_size": 7.0}, "PBEsol against r²SCAN": {"on_each_member's_sign": {"agree": 4, "disagree": 0}, "on_each_pair's_order": {"agree": 3, "disagree": 0, "too_close_to_tell": 3}, "mean_difference": -0.06, "mean_absolute_difference_as_percent_of_the_mean_size": 0.0, "mean_absolute_difference_in_changes_between_members_as_percent_of_their_mean_size": 8.3}}}, {"quantity": "shift from free Zr(NMe2)4's C bonded to 3 H and N, in eV", "methods_and_checks": ["Plane-wave PAW DFT in VASP 6.6.1, as the difference of total energies with and without a core hole, corrected on a surface for the hole's periodic images. Each functional takes the same structure, which r²SCAN+rVV10 in our DFT code relaxed, mostly from a learned potential's proposal. Each element's binding energies are tied to one measured line, so the functionals' agreement on their size shows little, and it's their changes between members that test them. The runs have a frozen core, and on our test molecules r²SCAN's 2p shifts of Al, Si, P and S were on average 6 to 7% larger than all-electron PySCF's, by up to 0.6 eV, and some metals' were off by as large a share or more. A small shift whose initial- and final-state parts nearly cancel can be off by a larger one. A member with unlike atoms of an element gives the sort that its note names. Unless the quantity names an element, that atom can be of another element from one member to the next, as the one that binds comes first. Outside metals each face has its own zero, its vacuum level, so a change of binding energy between faces includes that of their potentials, and spectra wouldn't show it as it stands. Members can differ in their site and coverage, and their own records have the known errors."], "members": [{"member": "amorphous Al₂O₃ with 7.2 OH per nm²", "note": "1s of C in C8H25N4Zr, bonded to 3 H and N; counted from free Zr(NMe2)4's C bonded to 3 H and N (the mean of 8 such atoms, at 290.89 eV in r²SCAN, which lie from 290.81 to 290.98); its sort is unchecked against measurements", "r²SCAN": -0.55, "HSE06": -0.57, "PBEsol": -0.55}, {"member": "amorphous SiO₂ with 4.1 OH per nm²", "note": "1s of C in C8H26N4Zr, bonded to 3 H and N; counted from free Zr(NMe2)4's C bonded to 3 H and N (the mean of 8 such atoms, at 290.89 eV in r²SCAN, which lie from 290.81 to 290.98); its sort is unchecked against measurements", "r²SCAN": 0.49, "HSE06": 0.48, "PBEsol": 0.47}, {"member": "amorphous InGaZnO₄ with 6.9 OH per nm²", "note": "1s of C in C8H25N4Zr, bonded to 3 H and N; counted from free Zr(NMe2)4's C bonded to 3 H and N (the mean of 8 such atoms, at 290.89 eV in r²SCAN, which lie from 290.81 to 290.98); its sort is unchecked against measurements", "r²SCAN": -0.52, "HSE06": -0.48, "PBEsol": -0.61}, {"member": "amorphous HfO₂ with 6.7 OH per nm²", "note": "1s of C in C8H25N4Zr, bonded to 3 H and N; counted from free Zr(NMe2)4's C bonded to 3 H and N (the mean of 8 such atoms, at 290.89 eV in r²SCAN, which lie from 290.81 to 290.98); its sort is unchecked against measurements", "r²SCAN": -0.49, "HSE06": -0.46, "PBEsol": -0.53}], "agreement": {"margin": 0.1, "all methods": {"on_each_member's_sign": {"agree": 4, "disagree": 0}, "on_each_pair's_order": {"agree": 3, "disagree": 0, "too_close_to_tell": 3}}, "HSE06 against r²SCAN": {"on_each_member's_sign": {"agree": 4, "disagree": 0}, "on_each_pair's_order": {"agree": 3, "disagree": 0, "too_close_to_tell": 3}, "mean_difference": 0.01, "mean_absolute_difference_as_percent_of_the_mean_size": 4.9, "mean_absolute_difference_in_changes_between_members_as_percent_of_their_mean_size": 7.0}, "PBEsol against r²SCAN": {"on_each_member's_sign": {"agree": 4, "disagree": 0}, "on_each_pair's_order": {"agree": 3, "disagree": 0, "too_close_to_tell": 3}, "mean_difference": -0.0375, "mean_absolute_difference_as_percent_of_the_mean_size": 7.3, "mean_absolute_difference_in_changes_between_members_as_percent_of_their_mean_size": 9.2}}}, {"quantity": "shift from the substrate's own line, of a surface atom that the species has changed, in eV", "methods_and_checks": ["Plane-wave PAW DFT in VASP 6.6.1, as the difference of total energies with and without a core hole, corrected on a surface for the hole's periodic images. Each functional takes the same structure, which r²SCAN+rVV10 in our DFT code relaxed, mostly from a learned potential's proposal. Each element's binding energies are tied to one measured line, so the functionals' agreement on their size shows little, and it's their changes between members that test them. The runs have a frozen core, and on our test molecules r²SCAN's 2p shifts of Al, Si, P and S were on average 6 to 7% larger than all-electron PySCF's, by up to 0.6 eV, and some metals' were off by as large a share or more. A small shift whose initial- and final-state parts nearly cancel can be off by a larger one. A member with unlike atoms of an element gives the sort that its note names. Unless the quantity names an element, that atom can be of another element from one member to the next, as the one that binds comes first. Outside metals each face has its own zero, its vacuum level, so a change of binding energy between faces includes that of their potentials, and spectra wouldn't show it as it stands. Members can differ in their site and coverage, and their own records have the known errors."], "members": [{"member": "amorphous Al₂O₃ with 7.2 OH per nm²", "note": "1s of surface O bonded to 2 Al, and to Zr of the species; its sort is unchecked against measurements", "r²SCAN": -0.66, "HSE06": -0.61, "PBEsol": -0.6}, {"member": "amorphous SiO₂ with 4.1 OH per nm²", "note": "1s of surface O bonded to Si, and to Zr of the species; its sort is unchecked against measurements", "r²SCAN": -2.17, "HSE06": -2.17, "PBEsol": -2.03}, {"member": "amorphous InGaZnO₄ with 6.9 OH per nm²", "note": "1s of surface O bonded to Zn and Ga, and to Zr of the species; its sort is unchecked against measurements", "r²SCAN": -0.06, "HSE06": -0.07, "PBEsol": -0.01}, {"member": "amorphous HfO₂ with 6.7 OH per nm²", "note": "4f7/2 of surface Hf bonded to 6 O, and to N of the species; its sort is unchecked against measurements", "r²SCAN": 0.36, "HSE06": 0.41, "PBEsol": 0.3}], "agreement": {"margin": 0.1, "all methods": {"on_each_member's_sign": {"agree": 3, "disagree": 0, "too_close_to_tell": 1}, "on_each_pair's_order": {"agree": 6, "disagree": 0}}, "HSE06 against r²SCAN": {"on_each_member's_sign": {"agree": 3, "disagree": 0, "too_close_to_tell": 1}, "on_each_pair's_order": {"agree": 6, "disagree": 0}, "mean_difference": 0.0225, "mean_absolute_difference_as_percent_of_the_mean_size": 3.4, "mean_absolute_difference_in_changes_between_members_as_percent_of_their_mean_size": 2.8}, "PBEsol against r²SCAN": {"on_each_member's_sign": {"agree": 3, "disagree": 0, "too_close_to_tell": 1}, "on_each_pair's_order": {"agree": 6, "disagree": 0}, "mean_difference": 0.0475, "mean_absolute_difference_as_percent_of_the_mean_size": 9.5, "mean_absolute_difference_in_changes_between_members_as_percent_of_their_mean_size": 7.4}}}]}